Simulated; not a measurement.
{"formula": "PdSe2", "space_group": "Pnnm", "property": "orbital make-up of the electronic states", "method": {"name": "r²SCAN, with Löwdin's projections of the states", "program": "our DFT code", "known_error": "In our tests on 61 crystals, our DFT code and VASP agreed within 0.05 eV on a centre and 1 point on a share nine times in ten, but another choice of orbitals often changes a share by 10 to 60% of itself, and typically moves a centre by 0.1 eV, or by 0.3 for an early metal's d and 0.7 for a metal's p."}, "notes": ["Our DFT code projects the states on free atoms' orbitals, made orthogonal by Löwdin's method, and our own script averages over energy, so counts and shares are approximate.", "A shell's centre is the mean energy of the middle 80% of its filled states, over all its element's atoms, and its marks are the means around their 10% and 90% points. Its count includes its share of the bonds, so a formally empty shell has one too.", "Energies are from the Fermi level, and states are counted down to −12 eV, or −17 for Se 4p. A shell may have gaps between its marks, so its centre is a mean and needn't be a level. Weight in a distant band can pull a mark far out, and the centre too.", "Densities of states are of both spins, and are converged to about 5%, except beside narrow peaks and in dips. Those at the Fermi level are averaged over about 0.1 eV, so beside a steep edge they take in its tail.", "The rest of the states lies in shells that aren't named, such as most elements' outer s, or in no orbital, as between the atoms. Most metals' empty p shells aren't projected on, so their neighbours' counts and shares take in part of that weight.", "These states are calculated without spin–orbit coupling, which would split Se 4p."], "caution": "The crystal's structure or ground state is in some doubt; see the notes after the results.", "values": {"filled_shells": {"Pd 4d": {"electrons_per_atom": 9.0, "centre_eV": -3.34, "lower_mark_eV": -5.4, "upper_mark_eV": -1.5}, "Se 4p": {"electrons_per_atom": 4.2, "centre_eV": -4.38, "lower_mark_eV": -6.8, "upper_mark_eV": -1.3}}, "states_at_the_fermi_level_per_eV_per_atom": 0.58, "mean_states_per_eV_per_atom_in_ranges_from_the_fermi_level": {"−1.5 to 0 eV": 0.45, "−0.3 to 0 eV": 0.5, "0 to 0.3 eV": 0.58, "0 to 1.5 eV": 0.51}, "shares_at_the_fermi_level_percent": {"Se 4p": 56, "Pd 4d": 37, "the rest": 7}, "states_at_the_fermi_level_per_eV_per_atom_of_its_element": {"Pd 4d": 0.65, "Se 4p": 0.49}}, "structure": {"cell": {"a": 5.122, "b": 6.141, "c": 3.969}, "sites": [["Pd", "2a", 0, 0, 0], ["Se", "4g", 0.1899, 0.3861, 0]], "relaxed_in": "r²SCAN", "starting_structure": "a calculated one from the Open Quantum Materials Database"}, "ground_state": {"method": "r²SCAN", "program": "our DFT code", "energy_above_hull_meV_per_atom": 51, "magnetic_order": "none"}, "notes_on_the_results": {"notes": ["Within 1.5 eV of the Fermi level the density of states, per eV and atom and averaged over about 0.1 eV, is highest (0.66) at −0.70 eV. Within 1.5 eV of the Fermi level it is lowest (0.15) at the lower end of that range.", "The remaining notes are on the crystal's structure and ground state.", "The crystal lies 51 meV per atom above another structure of this formula, a measured one (COD 1539273) in space group Pbca."]}, "run_times": {"this_property": ["Our DFT code, r²SCAN single point with density of states (6 atoms, 378 k-points, 2,431-point k-mesh for the density of states): 16 s on 16 vCPUs (Intel Xeon)."]}}